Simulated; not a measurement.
{"material": "amorphous Mg₀.₇Al₀.₃O₁.₁₅ on GaSb", "family": "amorphous insulators on silicon, germanium and other cubic channels", "design": {"channel": "GaSb", "host": "Mg", "guest": "Al", "share": 0.3, "nitrogen": 0}, "what": "one periodic stack of amorphous Mg₀.₇Al₀.₃O₁.₁₅ and GaSb(001), with two interfaces", "formula": "Al28Ga48Mg65O119Sb40", "method": "A stack is periodic, with two abrupt interfaces on GaSb(001), and has no native oxide, interlayer, hydrogen or fixed charge. Both of the channel's faces end in Ga. The insulator has just enough extra anions to take the electrons of the faces' cut bonds. The insulator was melted and quenched between the faces by the learned potential PET-MAD, with every mass set to 25 u, under restraints that keep the channel whole, its back bonds free of anions, the anions apart and the film unpolarised. Then r²SCAN relaxed it for up to about eight steps at one k-point, with the channel's inner planes held, and lined up the two sides by the potentials at their atoms. The insulator's edges are medians over 6 cells of the glass alone, which PET-MAD quenched and r²SCAN relaxed. They are from PBE0 with 1/ε∞ of exact exchange, in one snapshot of PET-MAD's zero-point and 300 K vibrations. The channel's edges are HSE06's at r²SCAN's lattice, with the valence edge raised as spin–orbit coupling raises r²SCAN's. The code is our DFT code, but for the channel's lattice and spin–orbit shift and the glass's ε∞, which are VASP's.", "check_against_measurements": {"summary": "This method failed its check, against internal photoemission from one group on 12 channels and photoemission from seven groups on silicon. Between channels, a change in the insulator's conduction edge over the channel's valence edge was 0.68 eV off (root mean square), where 0.5 was allowed and predicting no change gives 0.70. A change of insulator was 0.69 eV off for electrons, against 0.64, and 0.87 for holes, against 0.92. Without silica, both were about twice as far off as predicting no change. Against internal photoemission, the conduction edges of insulators other than silica lay 0.5 eV too low on silicon, on average, and 0.5 eV too high on germanium. Barriers for holes were 0.7 eV too high on average, and Al₂O₃'s and HfO₂'s on silicon 0.9 to 2.3 eV too high. Nine of the alloy channels weren't compared, SiGe among them. The channel's gap, which the barrier for electrons subtracts, is unchecked, as are the density, the permittivity and the bonds.", "properties": {}}, "caveats": ["The potential feels no long-range field, and it sets where the ions near the interface end up, and so the interface's dipole. Melting eight pairs again in r²SCAN moved their mean barriers by up to 0.7 eV, and the standard errors leave that out.", "A stack has a gap if r²SCAN gives it over 0.3 eV at its one k-point. The others are averaged in, and the mean is unsound if they are the majority.", "By our own rule, a cell is partly crystallised if its cations' strongest Bragg peak is over half a perfect crystal's. Glassy ones have 0.15 to 0.4 of it, and some lie between.", "The hybrid's gaps of these glasses can miss those of real films by about 2 eV either way. Silica's is 9.9 eV against a measured 8.9 (Afanas'ev and Stesmans, 2000)."], "this_stack": {"electron_barrier_ev": 1.88, "hole_barrier_ev": 3.752, "r2scan_gap_at_one_k_point_ev": 1.101}, "mean_of_all_stacks": {"electron_barrier_ev": 2.157, "hole_barrier_ev": 3.474, "percent_with_a_gap": 90.0}, "partly_crystallised": false, "strongest_bragg_peak_of_the_cations": 0.132, "mean_atom_of_the_channel_faces": {"bonds_to_insulator_anions": 2.0, "bonds_to_insulator_cations": 0.438, "bonds_along_the_face": 0.0, "share_with_under_four_bonds": 0.062}, "largest_force_left_ev_angstrom": 0.077, "quench_ps": 14.1, "structure_from_learned_potential": {"lattice_angstrom": [[12.272, 0.0, 0.0], [0.0, 12.272, 0.0], [0.0, 0.0, 34.043]], "sites_fractional": [["Ga", 0.051, 0.0498, 0.4368], ["Ga", 0.2148, 0.2577, 0.4578], ["Ga", 0.9845, 0.4774, 0.4514], ["Ga", 0.3073, 0.7487, 0.465], ["Ga", 0.4798, 0.9717, 0.4589], ["Ga", 0.7885, 0.2833, 0.4322], ["Ga", 0.5334, 0.5276, 0.4403], ["Ga", 0.7193, 0.7274, 0.4577], ["Sb", 0.1254, 0.3816, 0.4035], ["Sb", 0.3694, 0.1297, 0.4162], ["Sb", 0.1443, 0.8675, 0.4143], ["Sb", 0.3777, 0.6314, 0.4043], ["Sb", 0.6356, 0.3878, 0.3946], ["Sb", 0.8829, 0.1192, 0.3976], ["Sb", 0.6214, 0.8727, 0.4094], ["Sb", 0.8738, 0.6306, 0.4113], ["Ga", 0.0068, 0.2557, 0.3575], ["Ga", 0.2548, 0.0031, 0.3645], ["Ga", 0.0036, 0.7554, 0.3648], ["Ga", 0.2521, 0.5033, 0.3597], ["Ga", 0.4942, 0.245, 0.3629], ["Ga", 0.7426, 0.992, 0.3598], ["Ga", 0.5032, 0.7553, 0.3601], ["Ga", 0.7658, 0.5167, 0.3576], ["Sb", 0.125, 0.125, 0.3154], ["Sb", 0.375, 0.375, 0.3154], ["Sb", 0.125, 0.625, 0.3154], ["Sb", 0.375, 0.875, 0.3154], ["Sb", 0.625, 0.125, 0.3154], ["Sb", 0.875, 0.375, 0.3154], ["Sb", 0.625, 0.625, 0.3154], ["Sb", 0.875, 0.875, 0.3154], ["Ga", 0.0, 0.0, 0.2704], ["Ga", 0.25, 0.25, 0.2704], ["Ga", 0.0, 0.5, 0.2704], ["Ga", 0.25, 0.75, 0.2704], ["Ga", 0.5, 0.0, 0.2704], ["Ga", 0.75, 0.25, 0.2704], ["Ga", 0.5, 0.5, 0.2704], ["Ga", 0.75, 0.75, 0.2704], ["Sb", 0.125, 0.375, 0.2253], ["Sb", 0.375, 0.125, 0.2253], ["Sb", 0.125, 0.875, 0.2253], ["Sb", 0.375, 0.625, 0.2253], ["Sb", 0.625, 0.375, 0.2253], ["Sb", 0.875, 0.125, 0.2253], ["Sb", 0.625, 0.875, 0.2253], ["Sb", 0.875, 0.625, 0.2253], ["Ga", 0.0, 0.25, 0.1802], ["Ga", 0.25, 0.0, 0.1802], ["Ga", 0.0, 0.75, 0.1802], ["Ga", 0.25, 0.5, 0.1802], ["Ga", 0.5, 0.25, 0.1802], ["Ga", 0.75, 0.0, 0.1802], ["Ga", 0.5, 0.75, 0.1802], ["Ga", 0.75, 0.5, 0.1802], ["Sb", 0.125, 0.125, 0.1352], ["Sb", 0.375, 0.375, 0.1352], ["Sb", 0.125, 0.625, 0.1352], ["Sb", 0.375, 0.875, 0.1352], ["Sb", 0.625, 0.125, 0.1352], ["Sb", 0.875, 0.375, 0.1352], ["Sb", 0.625, 0.625, 0.1352], ["Sb", 0.875, 0.875, 0.1352], ["Ga", 0.9998, 0.9964, 0.0872], ["Ga", 0.2571, 0.2457, 0.0902], ["Ga", 0.0006, 0.4961, 0.0909], ["Ga", 0.2506, 0.7497, 0.0874], ["Ga", 0.4971, 0.002, 0.0919], ["Ga", 0.7495, 0.2571, 0.0866], ["Ga", 0.497, 0.4989, 0.0884], ["Ga", 0.7512, 0.7519, 0.0899], ["Sb", 0.1268, 0.3721, 0.046], ["Sb", 0.4025, 0.1433, 0.0469], ["Sb", 0.1225, 0.8675, 0.0398], ["Sb", 0.3752, 0.6215, 0.0399], ["Sb", 0.622, 0.3847, 0.0379], ["Sb", 0.881, 0.1318, 0.0395], ["Sb", 0.6189, 0.8756, 0.0467], ["Sb", 0.8808, 0.6248, 0.0459], ["Ga", 0.054, 0.2181, 0.9967], ["Ga", 0.2638, 0.0182, 0.013], ["Ga", 0.017, 0.708, 0.9927], ["Ga", 0.2218, 0.51, 0.9968], ["Ga", 0.5545, 0.236, 0.9818], ["Ga", 0.7178, 0.0268, 0.0037], ["Ga", 0.5234, 0.7319, 0.997], ["Ga", 0.7351, 0.5429, 0.9966], ["O", 0.6496, 0.4591, 0.6185], ["O", 0.017, 0.6454, 0.8942], ["Al", 0.5787, 0.094, 0.8419], ["Mg", 0.4044, 0.1046, 0.9141], ["Al", 0.5126, 0.6517, 0.8113], ["Al", 0.8779, 0.8519, 0.7007], ["O", 0.1739, 0.1254, 0.9872], ["O", 0.7479, 0.3735, 0.8762], ["O", 0.9127, 0.744, 0.9524], ["O", 0.7482, 0.6777, 0.6321], ["O", 0.2527, 0.3495, 0.4986], ["O", 0.6612, 0.1243, 0.8889], ["O", 0.1303, 0.1598, 0.5518], ["Mg", 0.9546, 0.883, 0.7826], ["O", 0.1393, 0.0629, 0.6533], ["Mg", 0.0197, 0.6717, 0.839], ["O", 0.6553, 0.2166, 0.8196], ["Mg", 0.1033, 0.3182, 0.5662], ["O", 0.7928, 0.6073, 0.7466], ["O", 0.6974, 0.4274, 0.5248], ["O", 0.3988, 0.4518, 0.6379], ["O", 0.3815, 0.8722, 0.4816], ["Mg", 0.5822, 0.8005, 0.5674], ["Mg", 0.1985, 0.0143, 0.7761], ["O", 0.506, 0.6851, 0.8618], ["O", 0.4683, 0.4515, 0.5598], ["O", 0.5629, 0.861, 0.6218], ["O", 0.0561, 0.8481, 0.8526], ["Mg", 0.1667, 0.2839, 0.7346], ["O", 0.4855, 0.1429, 0.7248], ["Mg", 0.693, 0.2369, 0.6495], ["O", 0.5741, 0.0262, 0.4993], ["O", 0.3651, 0.1146, 0.6553], ["O", 0.0971, 0.9117, 0.7517], ["O", 0.8585, 0.9381, 0.879], ["Mg", 0.4371, 0.4138, 0.9504], ["O", 0.3806, 0.5971, 0.7994], ["Mg", 0.5677, 0.2626, 0.8958], ["Al", 0.5158, 0.6244, 0.7003], ["O", 0.8692, 0.2595, 0.8198], ["Mg", 0.8873, 0.4039, 0.8435], ["Mg", 0.8444, 0.0488, 0.7513], ["O", 0.0759, 0.2693, 0.9453], ["O", 0.7317, 0.6107, 0.8952], ["Mg", 0.2975, 0.4583, 0.6821], ["Mg", 0.4094, 0.3499, 0.5179], ["Mg", 0.1691, 0.0229, 0.9392], ["Al", 0.1943, 0.5724, 0.6055], ["Al", 0.2704, 0.0138, 0.6396], ["Mg", 0.775, 0.2103, 0.8626], ["Al", 0.9194, 0.2755, 0.7022], ["O", 0.7539, 0.269, 0.595], ["Mg", 0.6273, 0.0653, 0.7076], ["O", 0.3262, 0.9583, 0.748], ["Mg", 0.6219, 0.3548, 0.5696], ["Al", 0.11, 0.4757, 0.767], ["Mg", 0.954, 0.2364, 0.4958], ["O", 0.4726, 0.9591, 0.9074], ["O", 0.9258, 0.9849, 0.703], ["Mg", 0.1504, 0.5753, 0.9144], ["O", 0.6239, 0.5576, 0.8003], ["Mg", 0.4119, 0.7967, 0.6252], ["O", 0.4276, 0.2478, 0.9477], ["O", 0.6629, 0.6775, 0.9759], ["Mg", 0.4325, 0.5418, 0.8815], ["O", 0.0809, 0.2972, 0.6213], ["Mg", 0.5754, 0.5381, 0.5216], ["Mg", 0.608, 0.3857, 0.8203], ["Mg", 0.9887, 0.8252, 0.9058], ["O", 0.0898, 0.6521, 0.5878], ["O", 0.7686, 0.9626, 0.9577], ["O", 0.2111, 0.8246, 0.5444], ["Al", 0.9184, 0.608, 0.7722], ["Al", 0.5244, 0.8096, 0.74], ["O", 0.83, 0.5236, 0.5783], ["O", 0.8004, 0.8789, 0.6556], ["Mg", 0.7509, 0.6197, 0.8399], ["Mg", 0.8351, 0.6055, 0.6861], ["O", 0.9871, 0.7271, 0.7862], ["Mg", 0.4056, 0.2881, 0.8375], ["O", 0.4994, 0.4341, 0.4802], ["O", 0.9266, 0.5176, 0.6496], ["Al", 0.3073, 0.7214, 0.5509], ["O", 0.2512, 0.2681, 0.8418], ["Mg", 0.5893, 0.6825, 0.9173], ["Mg", 0.6225, 0.3297, 0.4886], ["O", 0.8043, 0.4791, 0.9532], ["Mg", 0.6294, 0.0, 0.9244], ["Mg", 0.4498, 0.1719, 0.6123], ["O", 0.0868, 0.3461, 0.7862], ["O", 0.3229, 0.305, 0.7075], ["O", 0.2856, 0.0201, 0.5883], ["Mg", 0.9937, 0.0041, 0.8539], ["O", 0.5296, 0.2635, 0.657], ["O", 0.4169, 0.7342, 0.7215], ["O", 0.1292, 0.1396, 0.7518], ["Mg", 0.9448, 0.61, 0.602], ["Al", 0.6862, 0.5068, 0.7529], ["O", 0.0278, 0.5018, 0.5018], ["O", 0.8628, 0.1232, 0.5272], ["Mg", 0.1414, 0.3829, 0.8388], ["Mg", 0.7612, 0.8031, 0.952], ["O", 0.4751, 0.3334, 0.7876], ["Mg", 0.6298, 0.7663, 0.6588], ["O", 0.9592, 0.1643, 0.6735], ["O", 0.1223, 0.6077, 0.9714], ["O", 0.1418, 0.5491, 0.8126], ["O", 0.3453, 0.2459, 0.5764], ["Mg", 0.6399, 0.9938, 0.6125], ["O", 0.7107, 0.213, 0.4696], ["Al", 0.3748, 0.8737, 0.9317], ["Mg", 0.2895, 0.8387, 0.71], ["Mg", 0.009, 0.052, 0.5503], ["Mg", 0.333, 0.9293, 0.5401], ["O", 0.2766, 0.4276, 0.955], ["O", 0.199, 0.7079, 0.7243], ["O", 0.0194, 0.381, 0.8761], ["O", 0.2875, 0.6443, 0.5062], ["O", 0.6326, 0.3235, 0.9438], ["O", 0.8891, 0.3587, 0.4647], ["Mg", 0.1876, 0.5021, 0.5144], ["Al", 0.4157, 0.2111, 0.6878], ["Mg", 0.5438, 0.4269, 0.6634], ["O", 0.2284, 0.7588, 0.8188], ["O", 0.0292, 0.9763, 0.9224], ["O", 0.1992, 0.4561, 0.5722], ["O", 0.6654, 0.8309, 0.9033], ["O", 0.0444, 0.3464, 0.7051], ["O", 0.9375, 0.0337, 0.7994], ["O", 0.5379, 0.2513, 0.5276], ["O", 0.902, 0.7558, 0.5798], ["Mg", 0.0543, 0.4199, 0.6565], ["Mg", 0.6602, 0.4725, 0.9116], ["O", 0.6248, 0.5167, 0.7059], ["O", 0.4921, 0.0761, 0.7982], ["O", 0.6062, 0.0968, 0.9753], ["Mg", 0.3407, 0.394, 0.5911], ["Al", 0.2613, 0.6209, 0.829], ["O", 0.2101, 0.0093, 0.835], ["O", 0.0853, 0.167, 0.4686], ["Mg", 0.8608, 0.4442, 0.5285], ["O", 0.4207, 0.5217, 0.7142], ["O", 0.604, 0.6402, 0.5673], ["Al", 0.8044, 0.8024, 0.6132], ["Mg", 0.0659, 0.7907, 0.5607], ["O", 0.364, 0.0842, 0.522], ["O", 0.7734, 0.7976, 0.5005], ["O", 0.6137, 0.6258, 0.4719], ["O", 0.274, 0.8484, 0.8958], ["Al", 0.7428, 0.8759, 0.8595], ["Mg", 0.5599, 0.2046, 0.7717], ["O", 0.2345, 0.4704, 0.7425], ["Mg", 0.0788, 0.6388, 0.6959], ["O", 0.4232, 0.8048, 0.5618], ["Mg", 0.0026, 0.1954, 0.7909], ["O", 0.8904, 0.216, 0.7476], ["O", 0.2498, 0.1327, 0.9083], ["Al", 0.4482, 0.0244, 0.7539], ["Mg", 0.2445, 0.2593, 0.9483], ["O", 0.0134, 0.5494, 0.7405], ["Mg", 0.7247, 0.0862, 0.4995], ["Mg", 0.5281, 0.8531, 0.8659], ["O", 0.8056, 0.326, 0.6753], ["Al", 0.7051, 0.5775, 0.5958], ["O", 0.4629, 0.7695, 0.9491], ["Mg", 0.3185, 0.6181, 0.7434], ["Al", 0.2695, 0.1356, 0.5583], ["Al", 0.2, 0.8684, 0.8529], ["O", 0.6241, 0.7321, 0.7145], ["O", 0.8782, 0.2015, 0.9119], ["O", 0.7389, 0.884, 0.5751], ["Mg", 0.8782, 0.6, 0.9211], ["O", 0.5544, 0.7712, 0.7877], ["O", 0.5486, 0.0863, 0.5807], ["Mg", 0.7925, 0.3251, 0.934], ["O", 0.0594, 0.1575, 0.8627], ["O", 0.274, 0.5665, 0.8763], ["O", 0.4671, 0.1668, 0.8668], ["O", 0.8897, 0.5522, 0.8195], ["Mg", 0.8591, 0.0477, 0.6558], ["O", 0.7006, 0.0809, 0.6564], ["O", 0.9418, 0.1108, 0.6006], ["O", 0.8169, 0.868, 0.7477], ["Al", 0.204, 0.1413, 0.8594], ["O", 0.9453, 0.3126, 0.5481], ["O", 0.9409, 0.7276, 0.6899], ["O", 0.6318, 0.9555, 0.8416], ["O", 0.7129, 0.3768, 0.771], ["Al", 0.5032, 0.1137, 0.5329], ["O", 0.5179, 0.5363, 0.9296], ["O", 0.3045, 0.8817, 0.6554], ["Al", 0.7745, 0.2461, 0.7793], ["Al", 0.847, 0.8424, 0.5401], ["Al", 0.8649, 0.2082, 0.5711], ["Mg", 0.1349, 0.7695, 0.7701], ["Mg", 0.8171, 0.4105, 0.6263], ["Mg", 0.0705, 0.0427, 0.7099], ["Mg", 0.4676, 0.5677, 0.6032], ["O", 0.3181, 0.6425, 0.5944], ["Al", 0.0493, 0.1643, 0.6344], ["O", 0.1688, 0.5347, 0.6555], ["Mg", 0.3825, 0.4031, 0.7512], ["Mg", 0.8808, 0.036, 0.9255], ["O", 0.7691, 0.7705, 0.8256], ["O", 0.5468, 0.9429, 0.729], ["O", 0.9732, 0.9069, 0.5352], ["O", 0.3063, 0.9624, 0.9639], ["O", 0.5061, 0.6613, 0.6498], ["Al", 0.0109, 0.2521, 0.8993], ["O", 0.5037, 0.3973, 0.8667], ["O", 0.7036, 0.1364, 0.7507], ["Mg", 0.7192, 0.7628, 0.7705]]}, "structure_after_r2scan": {"lattice_angstrom": [[12.272, 0.0, 0.0], [0.0, 12.272, 0.0], [0.0, 0.0, 34.043]], "sites_fractional": [["Ga", 0.0482, 0.0454, 0.437], ["Ga", 0.2168, 0.2546, 0.4563], ["Ga", 0.9791, 0.4704, 0.4529], ["Ga", 0.304, 0.7432, 0.4656], ["Ga", 0.4758, 0.9663, 0.4603], ["Ga", 0.7874, 0.2751, 0.4361], ["Ga", 0.5324, 0.5215, 0.44], ["Ga", 0.714, 0.7226, 0.4579], ["Sb", 0.1226, 0.3808, 0.4037], ["Sb", 0.3718, 0.1271, 0.4169], ["Sb", 0.1439, 0.8658, 0.4143], ["Sb", 0.3775, 0.6281, 0.4047], ["Sb", 0.6402, 0.3834, 0.3958], ["Sb", 0.8816, 0.118, 0.3978], ["Sb", 0.6178, 0.8702, 0.4101], ["Sb", 0.871, 0.6262, 0.4127], ["Ga", 0.0059, 0.255, 0.3576], ["Ga", 0.2556, 0.0032, 0.3646], ["Ga", 0.0017, 0.7529, 0.3654], ["Ga", 0.2506, 0.5025, 0.3598], ["Ga", 0.4956, 0.2452, 0.3633], ["Ga", 0.7402, 0.9899, 0.3604], ["Ga", 0.5015, 0.7536, 0.3601], ["Ga", 0.7651, 0.5155, 0.3577], ["Sb", 0.125, 0.125, 0.3154], ["Sb", 0.375, 0.375, 0.3154], ["Sb", 0.125, 0.625, 0.3154], ["Sb", 0.375, 0.875, 0.3154], ["Sb", 0.625, 0.125, 0.3154], ["Sb", 0.875, 0.375, 0.3154], ["Sb", 0.625, 0.625, 0.3154], ["Sb", 0.875, 0.875, 0.3154], ["Ga", 0.0, 0.0, 0.2704], ["Ga", 0.25, 0.25, 0.2704], ["Ga", 0.0, 0.5, 0.2704], ["Ga", 0.25, 0.75, 0.2704], ["Ga", 0.5, 0.0, 0.2704], ["Ga", 0.75, 0.25, 0.2704], ["Ga", 0.5, 0.5, 0.2704], ["Ga", 0.75, 0.75, 0.2704], ["Sb", 0.125, 0.375, 0.2253], ["Sb", 0.375, 0.125, 0.2253], ["Sb", 0.125, 0.875, 0.2253], ["Sb", 0.375, 0.625, 0.2253], ["Sb", 0.625, 0.375, 0.2253], ["Sb", 0.875, 0.125, 0.2253], ["Sb", 0.625, 0.875, 0.2253], ["Sb", 0.875, 0.625, 0.2253], ["Ga", 0.0, 0.25, 0.1802], ["Ga", 0.25, 0.0, 0.1802], ["Ga", 0.0, 0.75, 0.1802], ["Ga", 0.25, 0.5, 0.1802], ["Ga", 0.5, 0.25, 0.1802], ["Ga", 0.75, 0.0, 0.1802], ["Ga", 0.5, 0.75, 0.1802], ["Ga", 0.75, 0.5, 0.1802], ["Sb", 0.125, 0.125, 0.1352], ["Sb", 0.375, 0.375, 0.1352], ["Sb", 0.125, 0.625, 0.1352], ["Sb", 0.375, 0.875, 0.1352], ["Sb", 0.625, 0.125, 0.1352], ["Sb", 0.875, 0.375, 0.1352], ["Sb", 0.625, 0.625, 0.1352], ["Sb", 0.875, 0.875, 0.1352], ["Ga", 0.9984, 0.9956, 0.0874], ["Ga", 0.255, 0.2484, 0.0904], ["Ga", 0.9995, 0.4959, 0.091], ["Ga", 0.2494, 0.7493, 0.0879], ["Ga", 0.4984, 0.0007, 0.0924], ["Ga", 0.7494, 0.2571, 0.0869], ["Ga", 0.4969, 0.4975, 0.0887], ["Ga", 0.7512, 0.7514, 0.0902], ["Sb", 0.1224, 0.3695, 0.0462], ["Sb", 0.3971, 0.1386, 0.0476], ["Sb", 0.1173, 0.8628, 0.041], ["Sb", 0.3708, 0.6178, 0.0414], ["Sb", 0.6174, 0.3789, 0.0393], ["Sb", 0.8767, 0.1287, 0.04], ["Sb", 0.6147, 0.8701, 0.0475], ["Sb", 0.8751, 0.6199, 0.0465], ["Ga", 0.0484, 0.2131, 0.998], ["Ga", 0.2572, 0.0122, 0.015], ["Ga", 0.0117, 0.7025, 0.9942], ["Ga", 0.2221, 0.5043, 0.9975], ["Ga", 0.5356, 0.2235, 0.9849], ["Ga", 0.7133, 0.0207, 0.0059], ["Ga", 0.5168, 0.726, 0.9983], ["Ga", 0.7267, 0.5361, 0.9984], ["O", 0.6366, 0.4518, 0.6191], ["O", 0.0087, 0.6409, 0.8964], ["Al", 0.5655, 0.0868, 0.8436], ["Mg", 0.3939, 0.0989, 0.9146], ["Al", 0.4991, 0.6464, 0.8127], ["Al", 0.8639, 0.844, 0.7011], ["O", 0.1691, 0.1216, 0.99], ["O", 0.7287, 0.3579, 0.8801], ["O", 0.9034, 0.7338, 0.955], ["O", 0.7352, 0.6697, 0.6331], ["O", 0.2487, 0.3456, 0.4982], ["O", 0.65, 0.1175, 0.891], ["O", 0.1156, 0.1597, 0.5479], ["Mg", 0.9383, 0.8755, 0.7814], ["O", 0.1235, 0.0533, 0.6558], ["Mg", 0.0127, 0.6707, 0.8414], ["O", 0.6402, 0.2094, 0.8214], ["Mg", 0.0944, 0.3142, 0.5693], ["O", 0.7799, 0.6, 0.7487], ["O", 0.6867, 0.4191, 0.5256], ["O", 0.3878, 0.4435, 0.6385], ["O", 0.3766, 0.867, 0.4826], ["Mg", 0.5703, 0.7944, 0.5678], ["Mg", 0.1849, 0.0069, 0.7776], ["O", 0.4977, 0.6793, 0.8632], ["O", 0.4574, 0.4454, 0.5601], ["O", 0.5514, 0.8522, 0.6229], ["O", 0.0456, 0.8444, 0.8568], ["Mg", 0.1512, 0.2769, 0.7355], ["O", 0.4674, 0.1346, 0.7267], ["Mg", 0.6803, 0.2282, 0.6502], ["O", 0.5668, 0.0191, 0.5016], ["O", 0.3493, 0.1066, 0.6559], ["O", 0.0823, 0.905, 0.7535], ["O", 0.8485, 0.9325, 0.8816], ["Mg", 0.439, 0.3996, 0.9488], ["O", 0.3671, 0.5931, 0.8011], ["Mg", 0.5664, 0.2602, 0.8941], ["Al", 0.5016, 0.616, 0.7016], ["O", 0.8539, 0.2512, 0.821], ["Mg", 0.8684, 0.3951, 0.8457], ["Mg", 0.8272, 0.0425, 0.7516], ["O", 0.0687, 0.2616, 0.9467], ["O", 0.725, 0.604, 0.8972], ["Mg", 0.2861, 0.4496, 0.6825], ["Mg", 0.4023, 0.3478, 0.5169], ["Mg", 0.1588, 0.0155, 0.9425], ["Al", 0.1834, 0.5667, 0.6069], ["Al", 0.2541, 0.0067, 0.6399], ["Mg", 0.7651, 0.1978, 0.8643], ["Al", 0.9026, 0.2692, 0.7032], ["O", 0.7427, 0.26, 0.5956], ["Mg", 0.6098, 0.0597, 0.7087], ["O", 0.3118, 0.9475, 0.7499], ["Mg", 0.6097, 0.3476, 0.5698], ["Al", 0.0967, 0.4683, 0.7694], ["Mg", 0.9671, 0.233, 0.4996], ["O", 0.4634, 0.9536, 0.9097], ["O", 0.9121, 0.977, 0.7044], ["Mg", 0.1459, 0.5827, 0.9165], ["O", 0.6089, 0.5517, 0.8014], ["Mg", 0.3995, 0.7887, 0.626], ["O", 0.4105, 0.2328, 0.951], ["O", 0.6553, 0.6708, 0.9781], ["Mg", 0.4224, 0.5397, 0.8842], ["O", 0.0746, 0.2872, 0.624], ["Mg", 0.5673, 0.5323, 0.5215], ["Mg", 0.5884, 0.3813, 0.8205], ["Mg", 0.9799, 0.8194, 0.9096], ["O", 0.0781, 0.6474, 0.5906], ["O", 0.7594, 0.9538, 0.96], ["O", 0.1998, 0.8158, 0.5445], ["Al", 0.9048, 0.6008, 0.775], ["Al", 0.5106, 0.8015, 0.7409], ["O", 0.8183, 0.5158, 0.5795], ["O", 0.7901, 0.8721, 0.6558], ["Mg", 0.7383, 0.6156, 0.8417], ["Mg", 0.8248, 0.5961, 0.6881], ["O", 0.9736, 0.7207, 0.7888], ["Mg", 0.3883, 0.2832, 0.8403], ["O", 0.4936, 0.4296, 0.48], ["O", 0.9154, 0.5091, 0.6509], ["Al", 0.2978, 0.7149, 0.5517], ["O", 0.2336, 0.2604, 0.8451], ["Mg", 0.581, 0.6772, 0.9188], ["Mg", 0.613, 0.3219, 0.4888], ["O", 0.7919, 0.4686, 0.955], ["Mg", 0.6209, 0.9941, 0.9266], ["Mg", 0.4338, 0.166, 0.6133], ["O", 0.0718, 0.3381, 0.7879], ["O", 0.3079, 0.2966, 0.7083], ["O", 0.2604, 0.0154, 0.5882], ["Mg", 0.977, 0.9955, 0.8528], ["O", 0.5156, 0.254, 0.6588], ["O", 0.4035, 0.7257, 0.7224], ["O", 0.1142, 0.1323, 0.7535], ["Mg", 0.933, 0.6025, 0.6034], ["Al", 0.6726, 0.5006, 0.7544], ["O", 0.0248, 0.4956, 0.5029], ["O", 0.858, 0.1203, 0.5273], ["Mg", 0.1218, 0.3739, 0.8409], ["Mg", 0.753, 0.7949, 0.9539], ["O", 0.4572, 0.3249, 0.7897], ["Mg", 0.616, 0.7561, 0.6598], ["O", 0.9404, 0.1579, 0.6744], ["O", 0.1211, 0.6055, 0.9736], ["O", 0.1301, 0.5394, 0.8155], ["O", 0.3282, 0.2389, 0.5782], ["Mg", 0.6256, 0.9865, 0.6135], ["O", 0.6975, 0.2037, 0.4696], ["Al", 0.3655, 0.8676, 0.9336], ["Mg", 0.2775, 0.8305, 0.7104], ["Mg", 0.9987, 0.0444, 0.5515], ["Mg", 0.3194, 0.9234, 0.5407], ["O", 0.2779, 0.4186, 0.9573], ["O", 0.1854, 0.7013, 0.7254], ["O", 0.9995, 0.3693, 0.8777], ["O", 0.2828, 0.6385, 0.5067], ["O", 0.6076, 0.3199, 0.9466], ["O", 0.8866, 0.3506, 0.4689], ["Mg", 0.183, 0.4954, 0.5146], ["Al", 0.4, 0.202, 0.6889], ["Mg", 0.5318, 0.4185, 0.6645], ["O", 0.2101, 0.7507, 0.821], ["O", 0.0182, 0.9621, 0.932], ["O", 0.1889, 0.4515, 0.5734], ["O", 0.6565, 0.8241, 0.9052], ["O", 0.0282, 0.3381, 0.7064], ["O", 0.9201, 0.0254, 0.7997], ["O", 0.5262, 0.245, 0.5284], ["O", 0.8886, 0.7472, 0.5809], ["Mg", 0.043, 0.4117, 0.658], ["Mg", 0.6528, 0.4686, 0.9149], ["O", 0.6105, 0.5086, 0.7076], ["O", 0.4778, 0.0657, 0.8002], ["O", 0.6027, 0.0917, 0.978], ["Mg", 0.3304, 0.388, 0.5911], ["Al", 0.2487, 0.614, 0.8308], ["O", 0.1981, 0.0022, 0.8365], ["O", 0.0871, 0.1657, 0.4659], ["Mg", 0.8488, 0.4345, 0.5294], ["O", 0.4062, 0.5134, 0.7156], ["O", 0.593, 0.6335, 0.5682], ["Al", 0.7906, 0.7941, 0.6139], ["Mg", 0.0555, 0.7827, 0.5615], ["O", 0.353, 0.0778, 0.5233], ["O", 0.7653, 0.7935, 0.5009], ["O", 0.6092, 0.6204, 0.4723], ["O", 0.2661, 0.8413, 0.8973], ["Al", 0.7325, 0.8705, 0.8614], ["Mg", 0.5422, 0.1956, 0.7739], ["O", 0.22, 0.4624, 0.7442], ["Mg", 0.0658, 0.63, 0.6973], ["O", 0.4114, 0.8002, 0.563], ["Mg", 0.9866, 0.1902, 0.7907], ["O", 0.8732, 0.2095, 0.7485], ["O", 0.2382, 0.122, 0.91], ["Al", 0.4333, 0.015, 0.7557], ["Mg", 0.2387, 0.2511, 0.9503], ["O", 0.0003, 0.5433, 0.7433], ["Mg", 0.7191, 0.0786, 0.4997], ["Mg", 0.517, 0.8475, 0.8677], ["O", 0.7892, 0.3208, 0.6764], ["Al", 0.6934, 0.5699, 0.5966], ["O", 0.4548, 0.764, 0.9509], ["Mg", 0.3042, 0.6101, 0.7445], ["Al", 0.2543, 0.1311, 0.5575], ["Al", 0.189, 0.8624, 0.8551], ["O", 0.6102, 0.7238, 0.7157], ["O", 0.8654, 0.1916, 0.9159], ["O", 0.7267, 0.8766, 0.5759], ["Mg", 0.8709, 0.5904, 0.9232], ["O", 0.5404, 0.7652, 0.7889], ["O", 0.5329, 0.0796, 0.5825], ["Mg", 0.7725, 0.3112, 0.9373], ["O", 0.0439, 0.1438, 0.8669], ["O", 0.2654, 0.5672, 0.8788], ["O", 0.457, 0.1636, 0.8683], ["O", 0.8744, 0.5439, 0.8219], ["Mg", 0.8448, 0.0382, 0.6569], ["O", 0.6863, 0.0725, 0.6579], ["O", 0.9326, 0.1046, 0.6014], ["O", 0.8017, 0.8595, 0.7479], ["Al", 0.1885, 0.1321, 0.8619], ["O", 0.9368, 0.3096, 0.5516], ["O", 0.9279, 0.7196, 0.6914], ["O", 0.6211, 0.95, 0.8439], ["O", 0.6974, 0.3708, 0.7731], ["Al", 0.4924, 0.1072, 0.534], ["O", 0.5109, 0.5325, 0.9314], ["O", 0.2921, 0.8755, 0.6558], ["Al", 0.7578, 0.2393, 0.7808], ["Al", 0.8361, 0.8351, 0.5414], ["Al", 0.8558, 0.2022, 0.5718], ["Mg", 0.1211, 0.7629, 0.7711], ["Mg", 0.8047, 0.4028, 0.627], ["Mg", 0.0568, 0.033, 0.7121], ["Mg", 0.4575, 0.56, 0.604], ["O", 0.3071, 0.6371, 0.5957], ["Al", 0.0354, 0.1565, 0.637], ["O", 0.1578, 0.5268, 0.6568], ["Mg", 0.3672, 0.3938, 0.7521], ["Mg", 0.8743, 0.0269, 0.9292], ["O", 0.7565, 0.7658, 0.8271], ["O", 0.5318, 0.9353, 0.7301], ["O", 0.9627, 0.8994, 0.5373], ["O", 0.2964, 0.9527, 0.9665], ["O", 0.4926, 0.6523, 0.6511], ["Al", 0.9964, 0.2431, 0.9021], ["O", 0.4873, 0.3931, 0.8685], ["O", 0.6861, 0.1302, 0.752], ["Mg", 0.7051, 0.7563, 0.7717]]}, "definitions": "The barrier for holes is the channel's valence edge less the insulator's, and that for electrons is the insulator's conduction edge less the channel's. By our own rule, the glass's valence edge passes over one filled level for every 20 anions, which in oxides usually puts it 0.2 to 0.7 eV under the highest, and with nitrogen can put it further. Its conduction edge passes over up to as many empty levels that are spread over fewer than ten atoms.", "run_times": ["r²SCAN and HSE06 on the channel's crystal in our DFT code (8 atoms): 64 s on 16 vCPUs (AMD EPYC).", "melt, quench and vibrations of the glass with PET-MAD, 6 runs (129 atoms): 3,215 to 3,412 s each on 4 vCPUs (AMD EPYC).", "r²SCAN relaxation of the glass in our DFT code, 6 runs (129 atoms): 93 to 545 s each on 16 vCPUs (AMD EPYC, Intel Xeon).", "levels of the glass in our DFT code, once with HSE06 and twice with dielectric-dependent PBE0, 6 runs (129 atoms): 276 to 616 s each on 16 vCPUs (AMD EPYC, Intel Xeon).", "melt and quench of the insulator on the channel with PET-MAD, 10 runs (300 atoms): 739 to 4,702 s each on 16 vCPUs (AMD EPYC, Intel Xeon).", "r²SCAN relaxation of the stack in our DFT code, 10 runs (300 atoms): 283 to 785 s each on 16 vCPUs (AMD EPYC, Intel Xeon)."]}